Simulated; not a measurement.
{"material": "amorphous Ti₅₈Hf₃₁Sr₁₁ oxide", "family": "amorphous high-κ oxides", "design": {"base": "Ti", "second": "Hf", "second_percent": 31, "third": "Sr", "third_percent": 11, "fourth": null, "fourth_percent": 0, "nitrogen": 0}, "nominal_atomic_percent": {"Hf": 10.73, "O": 65.4, "Sr": 3.81, "Ti": 20.07}, "method": "One cell of this glass, which learned potentials quenched from the melt and DFT then relaxed. One cell's values scatter about the glass's. Springs kept the hot anions from pairing. So fast a quench leaves more disorder than a real glass has, and the composition may really crystallise or unmix. VASP then calculated the cells in r²SCAN+rVV10 at one k-point, without spin. A cell counts as relaxed if no force is over 0.15 eV/Å. A learned potential proposes how the ions follow a strain or a field, and directions in which it slides are pinned. That can leave one cell's modulus a fifth too high. The moduli are Voigt's averages, an upper bound. Neighbours are counted within 1.32 times the cation's usual distance to its three nearest anions, and their means are over the cations. The mean bond length averages each kind of bond's median. The formation energy is from the elements' crystals and molecules, whose runs had their own cutoff and k-meshes, with no correction. The electrons' responses are plain r²SCAN's. The spectrum is of independent electrons on a finer mesh, with the empty bands raised by HSE06's shift. Tauc's line is fitted where α is 30,000 to 200,000 per cm, and no gap is given where it ends well below the cells' lowest transitions. The index is at 633 nm, from ε∞ in a finite field, with that spectrum's dispersion.", "check_against_measurements": {"summary": "Against measurements on dense films and bulk glasses of oxides and oxynitrides, this method's mean error, and its root-mean-square error in a change, were: density 1% low and 5% (45 cases); Young's modulus 18% low and 21% (29 cases); index 1% high and 3% (34 cases); dielectric constant κ 3% low and 37% (76 cases); Tauc gap 13% low and 23% (31 cases, and 1 with no value). Over amorphous materials of all sorts, they were 1% high and 2% for 50 bond lengths, and 1% high and 13% for 53 coordination numbers. No formation energy or thermal conductivity was compared.", "properties": {"density": {"bar": "met", "least_change_taken_as_resolved": "12%"}, "Young's modulus": {"bar": "missed, with an error in a change of 21% (23% among films), against a bar of 11% and 64% for predicting no change", "least_change_taken_as_resolved": "26%"}, "refractive index": {"bar": "missed, with an error in a change of 4.1% among films, against a bar of 3.5% and 19% for predicting no change", "least_change_taken_as_resolved": "7%"}, "dielectric constant κ": {"bar": "missed, with an error in a change of 37% (45% among films), against a bar of 15% and 90% for predicting no change", "least_change_taken_as_resolved": "57%"}, "Tauc gap": {"bar": "missed, with an error in a change of 23%, against a bar of 9% and 39% for predicting no change", "least_change_taken_as_resolved": "26%"}, "mean bond length": {"bar": "missed, with an error in a change of 2.7% among films, against a bar of 2% and 22% for predicting no change", "least_change_taken_as_resolved": "4%"}, "mean coordination number": {"bar": "missed, with an error in a change of 13% (15% among films), against a bar of 10% and 69% for predicting no change", "least_change_taken_as_resolved": "17%"}}}, "atoms_in_the_cell": {"Hf": 11, "O": 66, "Sr": 4, "Ti": 20}, "density_g_per_cm3": 5.647, "youngs_modulus_gpa": 98.383, "mean_coordination": 5.857, "mean_bond_length_angstrom": 2.086, "formation_energy_ev_per_atom": -3.459, "bulk_modulus_gpa": 97.723, "shear_modulus_gpa": 36.925, "failures": [], "structure_from_the_learned_potential": {"cubic_cell_side_angstrom": 10.85, "positions_angstrom": {"Hf": [[4.442, 6.199, 9.87], [6.024, 1.14, 3.664], [1.839, 1.411, 7.476], [9.616, 8.673, 3.225], [5.799, 8.396, 4.548], [8.968, 6.294, 5.493], [6.563, 4.842, 3.11], [2.155, 0.968, 3.911], [4.418, 10.091, 1.588], [10.77, 3.112, 5.006], [4.593, 3.362, 5.362]], "O": [[2.4, 10.325, 2.452], [9.823, 10.486, 2.328], [1.527, 1.981, 2.271], [5.075, 1.099, 1.841], [1.616, 2.224, 5.585], [3.686, 8.191, 2.147], [10.619, 4.993, 5.704], [0.737, 8.999, 4.119], [0.497, 10.62, 6.778], [10.743, 0.884, 4.469], [6.09, 4.119, 1.266], [5.789, 6.839, 2.972], [6.402, 5.267, 9.142], [9.835, 2.885, 3.2], [10.194, 6.728, 3.785], [0.439, 8.208, 1.61], [5.227, 10.073, 3.619], [7.787, 3.371, 10.324], [1.153, 4.188, 3.67], [7.868, 5.814, 1.728], [10.695, 7.143, 7.793], [5.538, 1.332, 5.743], [5.053, 9.469, 8.604], [1.502, 3.354, 8.183], [6.285, 3.09, 4.083], [3.435, 10.521, 10.737], [6.239, 0.965, 8.381], [8.071, 5.059, 4.381], [7.682, 1.491, 2.22], [1.501, 3.674, 0.275], [8.849, 8.108, 1.296], [5.976, 4.455, 6.546], [10.562, 5.181, 1.591], [10.202, 2.448, 0.601], [8.749, 6.169, 10.273], [7.583, 8.486, 3.395], [8.456, 5.463, 7.341], [3.322, 0.219, 7.912], [3.844, 1.975, 3.969], [7.713, 7.89, 8.181], [2.099, 6.61, 3.11], [6.168, 9.221, 1.039], [3.717, 5.642, 0.964], [3.99, 4.23, 9.512], [7.013, 7.132, 5.815], [6.054, 6.781, 0.189], [1.238, 9.251, 9.42], [2.521, 8.478, 7.371], [2.451, 5.998, 8.264], [9.235, 8.48, 5.453], [8.58, 10.464, 7.324], [2.654, 10.324, 5.287], [4.831, 6.755, 7.766], [10.083, 4.141, 8.991], [0.352, 6.561, 10.186], [3.702, 2.618, 7.117], [3.326, 4.932, 6.113], [1.559, 7.088, 5.65], [3.225, 7.785, 9.919], [4.457, 4.788, 3.598], [9.652, 2.178, 6.537], [8.605, 0.646, 10.36], [4.146, 7.464, 5.086], [0.795, 1.317, 9.265], [8.188, 0.494, 4.635], [6.186, 9.589, 6.192]], "Sr": [[3.826, 3.091, 1.076], [7.609, 2.933, 7.903], [0.636, 10.739, 0.393], [7.174, 9.751, 9.719]], "Ti": [[7.154, 5.078, 0.082], [3.071, 4.207, 7.948], [3.381, 9.552, 9.184], [10.061, 6.639, 0.77], [6.476, 5.976, 7.408], [1.479, 9.205, 5.947], [3.884, 6.302, 2.58], [8.375, 1.999, 0.498], [1.35, 7.553, 8.935], [1.847, 8.498, 2.683], [0.441, 3.467, 1.913], [0.434, 3.042, 9.818], [3.269, 6.788, 6.541], [9.706, 5.906, 8.712], [5.21, 0.213, 7.254], [9.224, 1.055, 3.25], [9.644, 0.434, 6.107], [7.025, 7.688, 1.636], [7.846, 8.848, 6.728], [0.885, 5.939, 4.372]]}}, "structure_relaxed_by_dft": {"cubic_cell_side_angstrom": 10.836, "positions_angstrom": {"Hf": [[4.444, 6.177, 9.861], [6.024, 1.131, 3.672], [1.828, 1.413, 7.46], [9.612, 8.68, 3.222], [5.805, 8.379, 4.549], [8.952, 6.297, 5.473], [6.544, 4.827, 3.096], [2.138, 0.954, 3.91], [4.42, 10.08, 1.601], [10.75, 3.114, 4.994], [4.571, 3.352, 5.345]], "O": [[2.41, 10.316, 2.452], [9.812, 10.482, 2.309], [1.519, 1.972, 2.276], [5.086, 1.095, 1.845], [1.609, 2.214, 5.572], [3.682, 8.181, 2.158], [10.595, 4.996, 5.694], [0.736, 9.008, 4.115], [0.497, 10.615, 6.766], [10.725, 0.889, 4.454], [6.094, 4.093, 1.252], [5.777, 6.822, 2.966], [6.392, 5.269, 9.129], [9.81, 2.885, 3.199], [10.178, 6.734, 3.782], [0.43, 8.206, 1.623], [5.23, 10.051, 3.62], [7.785, 3.361, 10.271], [1.148, 4.177, 3.669], [7.862, 5.799, 1.724], [10.695, 7.141, 7.784], [5.551, 1.341, 5.763], [5.055, 9.45, 8.577], [1.485, 3.355, 8.16], [6.266, 3.081, 4.077], [3.443, 10.513, 10.728], [6.204, 0.975, 8.414], [8.052, 5.056, 4.372], [7.673, 1.502, 2.207], [1.505, 3.657, 0.269], [8.841, 8.103, 1.297], [5.953, 4.438, 6.532], [10.566, 5.173, 1.602], [10.179, 2.458, 0.597], [8.739, 6.159, 10.266], [7.581, 8.447, 3.4], [8.438, 5.455, 7.317], [3.313, 0.221, 7.916], [3.843, 1.939, 3.984], [7.758, 7.892, 8.19], [2.082, 6.602, 3.097], [6.163, 9.202, 1.044], [3.728, 5.636, 0.966], [3.986, 4.217, 9.499], [7.009, 7.136, 5.825], [6.056, 6.763, 0.19], [1.253, 9.247, 9.412], [2.527, 8.462, 7.361], [2.452, 5.992, 8.261], [9.234, 8.508, 5.456], [8.543, 10.49, 7.326], [2.663, 10.299, 5.29], [4.826, 6.737, 7.752], [10.068, 4.161, 8.976], [0.354, 6.574, 10.192], [3.676, 2.61, 7.108], [3.302, 4.922, 6.098], [1.559, 7.08, 5.635], [3.234, 7.774, 9.905], [4.448, 4.776, 3.602], [9.639, 2.17, 6.521], [8.627, 0.626, 10.356], [4.145, 7.436, 5.069], [0.773, 1.322, 9.24], [8.169, 0.481, 4.621], [6.184, 9.582, 6.184]], "Sr": [[3.84, 3.062, 1.042], [7.587, 2.905, 7.856], [0.614, 10.738, 0.381], [7.165, 9.743, 9.713]], "Ti": [[7.161, 5.063, 0.073], [3.059, 4.198, 7.936], [3.383, 9.539, 9.179], [10.041, 6.63, 0.777], [6.46, 5.952, 7.389], [1.477, 9.19, 5.951], [3.868, 6.291, 2.588], [8.356, 1.998, 0.481], [1.351, 7.539, 8.935], [1.848, 8.498, 2.682], [0.44, 3.46, 1.901], [0.428, 3.048, 9.793], [3.26, 6.778, 6.528], [9.674, 5.918, 8.685], [5.194, 0.219, 7.261], [9.205, 1.055, 3.237], [9.623, 0.422, 6.097], [7.019, 7.673, 1.64], [7.843, 8.853, 6.734], [0.878, 5.924, 4.363]]}}, "run_times": ["melt and quench on the learned potential PET-MAD-S 1.6 (with VASP's single points, to correct its pressure), 6 runs (98 to 101 atoms): 6,459 to 10,129 s each on 4 vCPUs (AMD EPYC).", "r²SCAN+rVV10 relaxation in VASP, 6 runs (98 to 101 atoms): 394 to 1,583 s each on 16 vCPUs (AMD EPYC, Intel Xeon).", "r²SCAN response to a field in VASP, 4 runs (98 to 101 atoms): 783 to 2,538 s each on 16 vCPUs (AMD EPYC).", "r²SCAN+rVV10 force constants in VASP, 4 runs (98 to 101 atoms): 408 to 2,420 s each on 16 vCPUs (AMD EPYC).", "r²SCAN+rVV10 elastic constants in VASP, 6 runs (98 to 101 atoms): 995 to 1,627 s each on 16 vCPUs (AMD EPYC).", "HSE06 levels in VASP, 4 runs (98 to 101 atoms): 134 to 337 s each on 16 vCPUs (AMD EPYC, Intel Xeon).", "r²SCAN optical spectrum in VASP, 4 runs (98 to 101 atoms): 531 to 1,030 s each on 16 vCPUs (AMD EPYC, Intel Xeon)."]}